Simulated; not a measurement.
{"formula": "LaN", "space_group": "P6_3mc", "property": "infrared spectrum", "method": {"name": "r²SCAN, from the harmonic vibrations at Γ and the Born charges", "program": "dft", "known_error": "In our tests of r²SCAN on 200 measured infrared and Raman lines of 41 crystals, half of the frequencies were within 1.6% and nine in ten within 7%, soft ones worst, but no intensity was compared with a measurement."}, "notes": ["By symmetry, the optical modes are 2E2, seen in Raman spectra alone; A1 + E1, seen in both Raman and infrared spectra; and 2B1, seen in neither.", "Only a few kinds of bond are examined in naming a mode's motion, so it may also stretch others.", "The lines are at their harmonic, transverse frequencies. Stability away from Γ wasn't calculated. Intensities are areas, averaged over directions and for a mole of the formula as it's written. A relative one has the largest as 100, and is null where symmetry forbids the line. Brackets give the direction of the field that is absorbed. Only the main shares of the kinetic energy are given.", "The remaining notes are on the crystal's structure and ground state.", "The gap in r²SCAN is typically 20 to 30% too narrow, by our tests."], "caution": "The crystal's structure or ground state is in some doubt; see the notes after the results.", "structure": {"cell": {"a": 4.157, "c": 5.857}, "sites": [["La", "2b", "1/3", "2/3", 0], ["N", "2b", "1/3", "2/3", 0.4207]], "relaxed_in": "r²SCAN", "starting_structure": "a calculated one from the Alexandria database"}, "values": {"infrared_active_lines": 2, "strongest_line_cm-1": 347, "its_intensity_km_per_mol": 1958, "total_intensity_km_per_mol": 2915, "highest_polar_longitudinal_frequency_cm-1": 539, "lines": [{"frequency_cm-1": 94, "symmetry": "E2", "relative_intensity": null, "raman_active": true, "kinetic_energy": "La 92%"}, {"frequency_cm-1": 191, "symmetry": "B1", "relative_intensity": null, "raman_active": false, "kinetic_energy": "La 100%"}, {"frequency_cm-1": 282, "symmetry": "A1 (∥ c)", "relative_intensity": 49, "raman_active": true, "kinetic_energy": "N 91%", "motion": "stretches La–N"}, {"frequency_cm-1": 322, "symmetry": "E2", "relative_intensity": null, "raman_active": true, "kinetic_energy": "N 92%", "motion": "stretches La–N"}, {"frequency_cm-1": 347, "symmetry": "E1 (⊥ c)", "relative_intensity": 100, "raman_active": true, "kinetic_energy": "N 91%", "motion": "stretches La–N"}, {"frequency_cm-1": 388, "symmetry": "B1", "relative_intensity": null, "raman_active": false, "kinetic_energy": "N 100%"}]}, "ground_state": {"method": "r²SCAN", "program": "dft", "energy_above_hull_meV_per_atom": 26, "magnetic_order": "none"}, "notes_on_the_results": {"notes": ["The Born charges, as means over directions and each element's atoms, are 3.56 for La and −3.56 for N.", "The remaining notes are on the crystal's structure and ground state.", "The crystal lies 26 meV per atom above another structure of this formula, one from our own calculations in space group I4mm.", "Another structure of this formula, a measured one (COD 1537959) in space group Fm-3m, lies 15 meV per atom below the crystal."]}, "run_times": {"this_property": ["r²SCAN DFPT Γ-point phonons, permittivity and Born charges with their ground state (4 atoms, 245 k-points, further k-points of its own for the field's response): 39 s on 4 vCPUs (Intel Xeon)."]}}